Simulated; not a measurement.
{"formula": "AcCl3", "space_group": "P6_3/m", "property": "electronic permittivity and Born charges", "method": {"name": "HSE06 perturbation theory, with the ions held, on the structure from r²SCAN+rVV10", "program": "dft", "known_error": "In our tests of HSE06 on 19 crystals without moments, the electronic permittivity was typically 2% from the measured one, and at worst 35% too low."}, "notes": ["The indices and the reflectance, at normal incidence, hold well below the gap and above the vibrations, and the polarisability is by Clausius and Mossotti's relation. A single permittivity is a mean over directions, and the single index and the reflectance follow from the mean electronic permittivity. The principal indices are listed lowest first, and the birefringence is their spread.", "Tensors have x along a and y in the plane of a and b, and a Born tensor is that of the atom at its site's listed position, with a row for each direction of the field.", "The structure's stability wasn't tested in HSE06.", "The values leave out spin–orbit coupling.", "The remaining notes are on the crystal's structure and ground state.", "The gap of a halide in r²SCAN+rVV10 is typically 25 to 35% too narrow, by our tests."], "caution": "The crystal's structure or ground state is in some doubt; see the notes after the results.", "structure": {"cell": {"a": 7.615, "c": 4.553}, "sites": [["Ac", "2c", "1/3", "2/3", 0.25], ["Cl", "6h", 0.3861, 0.0867, 0.25]], "relaxed_in": "r²SCAN+rVV10", "starting_structure": "a measured one from the Crystallography Open Database"}, "values": {"electronic_permittivity": 3.21, "refractive_index": 1.79, "principal_refractive_indices": [1.771, 1.771, 1.832], "birefringence": 0.061, "reflectance_below_the_gap": 0.08, "electronic_polarisability_Å3_per_formula_unit": 11.6, "electronic_permittivity_tensor": [[3.14, 0, 0], [0, 3.14, 0], [0, 0, 3.36]], "born_charges_e": [{"site": "Ac", "mean": 3.92, "tensor": [[3.7, -0.01, 0], [0.01, 3.7, 0], [0, 0, 4.38]]}, {"site": "Cl", "mean": -1.31, "tensor": [[-0.71, 0.03, 0], [0.02, -1.76, 0], [0, 0, -1.46]]}]}, "ground_state": {"method": "r²SCAN+rVV10", "program": "dft", "energy_above_hull_meV_per_atom": 0, "magnetic_order": "none"}, "notes_on_the_results": {"notes": ["The remaining notes are on the crystal's structure and ground state.", "Learned potentials relaxed some other structures of this formula and put them higher, and DFT didn't calculate them, so one may still be lower."]}, "run_times": {"this_property": ["HSE06 single point (8 atoms, 16 k-points): 10 s on 16 vCPUs (AMD EPYC).", "HSE06 DFPT permittivity and Born charges with their ground state (8 atoms, 16 k-points, further k-points of its own for the field's response): 43 s on 16 vCPUs (AMD EPYC).", "Together these used 14 vCPU-minutes."]}}